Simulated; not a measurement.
{"formula": "BaGd2O4", "space_group": "Pnma", "property": "core-level shift in X-ray photoemission", "of": {"line": "O 1s", "reference": "IrO₂, in space group 136"}, "method": {"name": "r²SCAN without spin–orbit coupling, with a core electron taken out of one atom in a supercell of 84 atoms, and the valence electrons relaxed (ΔSCF). Our own script subtracts the reference crystal's result", "program": "VASP 6.6.1, with our DFT code and pydefect 0.10.1 for a charged supercell's images", "known_error": "Our only tests on magnets were ten lines of Fe, Co, Ni, NiO, Co₃Sn₂S₂, CuBi₂O₄ and VN (to which r²SCAN gives moments), of which divalent Cu's lay 1.5 eV below the measured one, and the others from 0.7 below to 0.4 above, while in ionic oxides without moments most lines were about 1 eV too high."}, "notes": ["The spins were started in the crystal's antiferromagnetic order. The reference, IrO₂, is calculated with no moments allowed, so any shift includes what the moments themselves do.", "The hole leaves the supercell charged. The screening part includes a correction of +0.39 eV for its periodic images, with the electrons' permittivity of 4.6 to 4.8 that our DFT code gives in PBEsol.", "Counted from the valence band's top, as the known error's measurements of such crystals are too, a shift tells as much of that top as of the atom's charge. Counted from the Fermi level, as most spectra are, the line would lie higher by up to that top's real distance from the conduction band. The top is r²SCAN's, whose error differs between kinds of state, so a small shift between two crystals with unlike tops may be the functional's.", "The f states of Gd are treated as ordinary bands, without spin–orbit coupling or a correction for their correlation. If they lie at the valence band's top, the energy, which is counted from there, is less sure than usual.", "The sites of O are numbered as the structure lists them, and a value without a site is the mean over its atoms.", "A positive shift is a higher binding energy than the reference's. The initial-state part is from the level's depth in the ground state, and the screening part is positive where the hole is screened less well than in the reference. Satellites, vibrations and surfaces are left out.", "The level's depth is from the crystal's own cell, and the screening part from two runs of the supercell with the same settings, with the hole and without. There the hole's atom is a species of its own, and the others may have softer PAW files.", "The reference was calculated at its measured structure.", "The remaining notes are on the crystal's structure and ground state.", "The gap in r²SCAN is typically 20 to 30% too narrow, by our tests.", "r²SCAN can choose the wrong magnetic order, or give one to a crystal that really has none."], "structure": {"cell": {"a": 10.499, "b": 3.514, "c": 12.26}, "sites": [["Ba", "4c", 0.2475, 0.25, 0.1484], ["Gd", "4c", 0.0759, 0.25, 0.3887], ["Gd", "4c", 0.0773, 0.25, 0.8898], ["O", "4c", 0.071, 0.25, 0.575], ["O", "4c", 0.2897, 0.25, 0.836], ["O", "4c", 0.3817, 0.25, 0.5187], ["O", "4c", 0.4826, 0.25, 0.2829]], "relaxed_in": "r²SCAN", "starting_structure": "a calculated one from the Materials Project"}, "values": {"binding_energy_from_the_valence_band_top_eV": 527.37, "binding_energy_shift_eV": -2.63, "initial_state_part_eV": -3.94, "screening_part_eV": 1.31, "binding_energy_from_the_valence_band_top_by_site_eV": {"O1": 527.34, "O2": 527.51, "O3": 527.29, "O4": 527.35}, "binding_energy_shift_by_site_eV": {"O1": -2.66, "O2": -2.49, "O3": -2.71, "O4": -2.65}, "initial_state_part_by_site_eV": {"O1": -3.98, "O2": -3.77, "O3": -3.99, "O4": -4.0}, "screening_part_by_site_eV": {"O1": 1.32, "O2": 1.28, "O3": 1.28, "O4": 1.35}, "counted_from": "the valence band's top", "reference_counted_from": "the Fermi level"}, "ground_state": {"method": "r²SCAN", "program": "our DFT code", "energy_above_hull_meV_per_atom": 0, "magnetic_order": "antiferromagnetic"}, "notes_on_the_results": {"notes": ["The remaining notes are on the crystal's structure and ground state.", "An estimate puts this formula's other structure higher. It rests on a stored DFT result in our DFT code's r²SCAN."]}, "run_times": {"this_property": ["Our DFT code, PBEsol DFPT permittivity and Born charges with their ground state (28 atoms, 24 k-points, 128-point k-mesh for the field's response in a reduced basis, spin-polarised): 7.7 min on 16 vCPUs (AMD EPYC).", "pydefect, image-charge correction: 2 s on 4 vCPUs (AMD EPYC).", "Its runs, timed or not, include those on its reference."]}}